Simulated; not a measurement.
{"formula": "LaV2O6(IO3)", "space_group": "Pbcm", "property": "point defect", "of": {"defect": "interstitial V"}, "method": {"name": "HSE06 supercell at one k-point, with the atoms held where r²SCAN left them after a search in PBEsol, and corrected for its size", "program": "VASP 6.6.1, with our DFT code for the band gap and the permittivities, and pydefect 0.10.1 for the correction"}, "notes": ["Charges from +5 to +1 were calculated, in a supercell of 104 atoms whose images lie 10.2 Å apart. There, at one mean-value k-point, away from Γ, VASP relaxed 28 defect structures with PBEsol, and then, with r²SCAN, the best at each charge that the defect held. A relaxation stops, often at its first step in the second functional, once it is predicted to gain under 4 meV more in the first or 8 meV in the second, and that gain is counted. One that runs out of steps may have up to 50 meV left. The size correction (after Kumagai and Oba) uses a static permittivity of 12 to 22 by axis.", "Only its likeliest places were calculated, so a lower one may have been missed. Only the nearest neighbours are listed, so longer bonds may be left out.", "In such a compound of V, HSE06's gap may be too wide as well as too narrow, and the levels' depths err with it.", "The remaining notes are on the crystal's structure and ground state.", "In our tests on thirteen oxides of pentavalent V, the gap in r²SCAN was from 13% narrower than the measured one to 30% wider, and more often wider."], "caution": "Some of these results are doubtful; see the notes after them.", "values": {"host_band_gap_eV": 3.95, "stable_charges": [5, 4, 3, 1, 0], "further_charges_may_be_stable": true, "transition_levels": [{"charges": "+5/+4", "above_valence_band_eV": 0.83, "below_conduction_band_eV": 3.13}, {"charges": "+4/+3", "above_valence_band_eV": 1.75, "below_conduction_band_eV": 2.2}, {"charges": "+3/+1", "above_valence_band_eV": 2.17, "below_conduction_band_eV": 1.78}, {"charges": "+1/0", "above_valence_band_eV": null, "below_conduction_band_eV": null}]}, "structure": {"cell": {"a": 7.105, "b": 14.63, "c": 7.285}, "sites": [["La", "4d", 0.1521, 0.0485, 0.25], ["V", "4c", 0.4726, 0.25, 0], ["V", "4d", 0.1789, 0.7711, 0.25], ["I", "4d", 0.2961, 0.4421, 0.25], ["O", "4c", 0.7442, 0.25, 0], ["O", "4d", 0.0095, 0.6951, 0.25], ["O", "4d", 0.0833, 0.8735, 0.25], ["O", "4d", 0.4619, 0.7768, 0.25], ["O", "4d", 0.4773, 0.9953, 0.25], ["O", "8e", 0.1761, 0.5082, 0.0718], ["O", "8e", 0.3404, 0.1591, 0.0416]], "relaxed_in": "r²SCAN", "starting_structure": "a measured one from the Crystallography Open Database"}, "ground_state": {"method": "r²SCAN", "program": "our DFT code", "energy_above_hull_meV_per_atom": 0, "magnetic_order": "none"}, "notes_on_the_results": {"notes": ["VASP then ran HSE06 on five of the defect's structures and on the perfect cell, with the atoms held. Those are the states that were stable in r²SCAN or might become so, with any other spin that lay lowest in PBEsol but that neither of the two could hold, and the hybrid hasn't tested any other charge. The valence-band top is the perfect cell's highest level, moved by r²SCAN's step from its k-point to the true top, and the gap of 4.0 eV is HSE06's by our DFT code. These values leave out spin–orbit coupling, which hardly changes the ground state's gap.", "As the Fermi level rises through the gap, the defect's charge goes from +5 to +4, then +3, then +1, then 0. (+5/+4) lies 0.83 eV above the valence-band top and 3.13 eV below the conduction-band bottom. (+4/+3) lies 1.75 eV above the valence-band top and 2.20 eV below the conduction-band bottom. (+3/+1) lies 2.17 eV above the valence-band top and 1.78 eV below the conduction-band bottom. It takes more than one electron at once (negative U), and there the charge +2 lies 0.33 eV higher. (+1/0) isn't settled: at a charge of 0, a further electron may well be held like the one before it, but this method can't show by how much. It isn't known whether the defect can turn negative.", "Counting from the valence-band top, the study from r²SCAN's energies, in the same gap, has (+5/+4) at 1.25 eV; (+4/+2) at 2.01 eV; (+2/+1) at 2.22 eV; (+1/0) not settled.", "At a charge of +3, with two unpaired electrons and 88% of the atoms' spin on two V, it has 4 O at 1.67 to 1.97 Å, and 2 O atoms have moved 0.6 to 0.7 Å off their sites. At a charge of +4, with one unpaired electron and 87% of the atoms' spin on one V, it has 4 O at 1.66 to 1.96 Å, and 2 O atoms have moved 0.6 to 0.7 Å off their sites. At a charge of +1, with two unpaired electrons and 84% of the atoms' spin on two V, it has 4 O at 1.64 to 1.81 Å, and one O atom has moved 1.4 Å off its site. At a charge of +5, it has 5 O at 1.63 to 1.94 Å, and one O atom has moved 0.9 Å towards it.", "At a charge of +3, HSE06 leaves a force of 2.3 eV/Å, net of any in the perfect cell, on an atom, so that state might gain up to some tenths of an eV by relaxing.", "Where V has a partly filled d or f shell, its levels are less sure, since its structures and spins come from semilocal functionals, and a hybrid too can misplace such a shell. At a charge of +5 the correction for the cell's size is 2.4 eV. It takes the charge as a point, and hasn't been tested here at so high a charge, so what rests on that state is less sure than usual."], "on_the_method": {"known_error": "This sort of defect wasn't checked systematically, but donors' levels deeper than 0.1 eV were 0.3 eV from measured ones on average, and anion vacancies' 0.5 eV."}}, "run_times": {"this_property": ["Our DFT code, r²SCAN single point (52 atoms, 18 k-points): 28 s on 4 vCPUs (AMD EPYC).", "Our DFT code, HSE06 single point with band energies (52 atoms, 18 k-points, bands at 1 k-point): 7.7 min on 32 vCPUs (AMD EPYC).", "Our DFT code, r²SCAN single point with band energies (52 atoms, 24 k-points, bands at 4 k-points): 16 s on 16 vCPUs (AMD EPYC).", "Our DFT code, r²SCAN DFPT Γ-point phonons, permittivity and Born charges with their ground state (52 atoms, 24 k-points, further k-points of its own for the field's response): 6.4 min on 16 vCPUs (AMD EPYC).", "pydefect, finite-size charge corrections, 41 runs: 2 to 4 s each on 4 vCPUs, summing to 1.9 min.", "Its runs, timed or not, include those on the perfect crystal, and the semilocal search for the defect's structures."]}}